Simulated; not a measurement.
{"series": "Responses to fields and strains: Al0.75Sc0.25N with n B on cation sites, in a cell of 48 formula units, as a film at +3% strain", "what_changes": "the number n", "about": "These values are gathered from the members' own records, and the series may have further members that aren't given here. A pair of members is compared in the methods that have both. The methods disagree on it if two put it in opposite orders, each by more than any stated margin, and it's otherwise too close to tell if one is within that margin. Signs are counted likewise. A percentage is null where the mean size is within the margin. Agreement between methods doesn't show that they're right.", "quantities": [{"quantity": "the wurtzite phase's static permittivity along c", "methods_and_checks": ["DFT, for one domain at 0 K, from structures that the learned potential PET-MAD proposed. Each functional has its own relaxations. Against measurements, the static permittivity of stress-free cells in r²SCAN+rVV10 had errors of −35 to +15% (9 values) in AlN and its alloys."], "members": [{"member": "n = 0 (Al36Sc12N48)", "r²SCAN+rVV10": 14.26, "r²SCAN": 14.21, "PBEsol": 15.72, "LDA": 15.54}, {"member": "n = 4 (Al32Sc12B4N48)", "r²SCAN+rVV10": 14.22, "r²SCAN": 14.17, "PBEsol": 15.64, "LDA": 15.5}], "agreement": {"margin": 0.05, "all methods": {"on_each_member's_sign": {"agree": 2, "disagree": 0}, "on_each_pair's_order": {"agree": 0, "disagree": 0, "too_close_to_tell": 1}}, "r²SCAN against r²SCAN+rVV10": {"on_each_member's_sign": {"agree": 2, "disagree": 0}, "on_each_pair's_order": {"agree": 0, "disagree": 0, "too_close_to_tell": 1}, "mean_difference": -0.05, "mean_absolute_difference_as_percent_of_the_mean_size": 0.4, "mean_absolute_difference_in_changes_between_members_as_percent_of_their_mean_size": null}, "PBEsol against r²SCAN+rVV10": {"on_each_member's_sign": {"agree": 2, "disagree": 0}, "on_each_pair's_order": {"agree": 0, "disagree": 0, "too_close_to_tell": 1}, "mean_difference": 1.44, "mean_absolute_difference_as_percent_of_the_mean_size": 10.1, "mean_absolute_difference_in_changes_between_members_as_percent_of_their_mean_size": null}, "LDA against r²SCAN+rVV10": {"on_each_member's_sign": {"agree": 2, "disagree": 0}, "on_each_pair's_order": {"agree": 0, "disagree": 0, "too_close_to_tell": 1}, "mean_difference": 1.28, "mean_absolute_difference_as_percent_of_the_mean_size": 9.0, "mean_absolute_difference_in_changes_between_members_as_percent_of_their_mean_size": null}}}, {"quantity": "the wurtzite phase's e33, in C/m²", "methods_and_checks": ["DFT, for one domain at 0 K, from structures that the learned potential PET-MAD proposed. Each functional has its own relaxations. Against measurements, the constants e of stress-free cells in r²SCAN+rVV10 had errors of −13 to +24% (14 values) in AlN and its alloys."], "members": [{"member": "n = 0 (Al36Sc12N48)", "r²SCAN+rVV10": 3.21, "r²SCAN": 3.11, "PBEsol": 3.52, "LDA": 3.68}, {"member": "n = 4 (Al32Sc12B4N48)", "r²SCAN+rVV10": 3.17, "r²SCAN": 3.06, "PBEsol": 3.45, "LDA": 3.62}], "agreement": {"margin": 0.015, "all methods": {"on_each_member's_sign": {"agree": 2, "disagree": 0}, "on_each_pair's_order": {"agree": 1, "disagree": 0}}, "r²SCAN against r²SCAN+rVV10": {"on_each_member's_sign": {"agree": 2, "disagree": 0}, "on_each_pair's_order": {"agree": 1, "disagree": 0}, "mean_difference": -0.105, "mean_absolute_difference_as_percent_of_the_mean_size": 3.3, "mean_absolute_difference_in_changes_between_members_as_percent_of_their_mean_size": 25.0}, "PBEsol against r²SCAN+rVV10": {"on_each_member's_sign": {"agree": 2, "disagree": 0}, "on_each_pair's_order": {"agree": 1, "disagree": 0}, "mean_difference": 0.295, "mean_absolute_difference_as_percent_of_the_mean_size": 9.2, "mean_absolute_difference_in_changes_between_members_as_percent_of_their_mean_size": 75.0}, "LDA against r²SCAN+rVV10": {"on_each_member's_sign": {"agree": 2, "disagree": 0}, "on_each_pair's_order": {"agree": 1, "disagree": 0}, "mean_difference": 0.46, "mean_absolute_difference_as_percent_of_the_mean_size": 14.4, "mean_absolute_difference_in_changes_between_members_as_percent_of_their_mean_size": 50.0}}}, {"quantity": "the wurtzite phase's d33 with its plane clamped, in pm/V", "methods_and_checks": ["DFT, for one domain at 0 K, from structures that the learned potential PET-MAD proposed. Each functional has its own relaxations. Against measurements, the constants d of stress-free cells in r²SCAN+rVV10 had errors of −22 to +28% (9 values) in AlN and its alloys."], "members": [{"member": "n = 0 (Al36Sc12N48)", "r²SCAN+rVV10": 18.36, "r²SCAN": 17.44, "PBEsol": 24.11, "LDA": 24.9}, {"member": "n = 4 (Al32Sc12B4N48)", "r²SCAN+rVV10": 17.9, "r²SCAN": 16.95, "PBEsol": 23.02, "LDA": 23.87}], "agreement": {"margin": 0.05, "all methods": {"on_each_member's_sign": {"agree": 2, "disagree": 0}, "on_each_pair's_order": {"agree": 1, "disagree": 0}}, "r²SCAN against r²SCAN+rVV10": {"on_each_member's_sign": {"agree": 2, "disagree": 0}, "on_each_pair's_order": {"agree": 1, "disagree": 0}, "mean_difference": -0.935, "mean_absolute_difference_as_percent_of_the_mean_size": 5.2, "mean_absolute_difference_in_changes_between_members_as_percent_of_their_mean_size": 6.5}, "PBEsol against r²SCAN+rVV10": {"on_each_member's_sign": {"agree": 2, "disagree": 0}, "on_each_pair's_order": {"agree": 1, "disagree": 0}, "mean_difference": 5.44, "mean_absolute_difference_as_percent_of_the_mean_size": 30.0, "mean_absolute_difference_in_changes_between_members_as_percent_of_their_mean_size": 137.0}, "LDA against r²SCAN+rVV10": {"on_each_member's_sign": {"agree": 2, "disagree": 0}, "on_each_pair's_order": {"agree": 1, "disagree": 0}, "mean_difference": 6.26, "mean_absolute_difference_as_percent_of_the_mean_size": 34.5, "mean_absolute_difference_in_changes_between_members_as_percent_of_their_mean_size": 123.9}}}, {"quantity": "the wurtzite phase's thickness coupling kt², in %", "methods_and_checks": ["DFT, for one domain at 0 K, from structures that the learned potential PET-MAD proposed. Each functional has its own relaxations. Against measurements, the coupling of stress-free cells in r²SCAN+rVV10 had errors of −4 to +94% (7 values) in AlN and its alloys."], "members": [{"member": "n = 0 (Al36Sc12N48)", "r²SCAN+rVV10": 31.8, "r²SCAN": 30.1, "PBEsol": 37.9, "LDA": 40.0}, {"member": "n = 4 (Al32Sc12B4N48)", "r²SCAN+rVV10": 31.0, "r²SCAN": 29.2, "PBEsol": 36.4, "LDA": 38.6}], "agreement": {"margin": 0.15, "all methods": {"on_each_member's_sign": {"agree": 2, "disagree": 0}, "on_each_pair's_order": {"agree": 1, "disagree": 0}}, "r²SCAN against r²SCAN+rVV10": {"on_each_member's_sign": {"agree": 2, "disagree": 0}, "on_each_pair's_order": {"agree": 1, "disagree": 0}, "mean_difference": -1.75, "mean_absolute_difference_as_percent_of_the_mean_size": 5.6, "mean_absolute_difference_in_changes_between_members_as_percent_of_their_mean_size": 12.5}, "PBEsol against r²SCAN+rVV10": {"on_each_member's_sign": {"agree": 2, "disagree": 0}, "on_each_pair's_order": {"agree": 1, "disagree": 0}, "mean_difference": 5.75, "mean_absolute_difference_as_percent_of_the_mean_size": 18.3, "mean_absolute_difference_in_changes_between_members_as_percent_of_their_mean_size": 87.5}, "LDA against r²SCAN+rVV10": {"on_each_member's_sign": {"agree": 2, "disagree": 0}, "on_each_pair's_order": {"agree": 1, "disagree": 0}, "mean_difference": 7.9, "mean_absolute_difference_as_percent_of_the_mean_size": 25.2, "mean_absolute_difference_in_changes_between_members_as_percent_of_their_mean_size": 75.0}}}, {"quantity": "the wurtzite phase's C33, in GPa", "methods_and_checks": ["DFT, for one domain at 0 K, from structures that the learned potential PET-MAD proposed. Each functional has its own relaxations. Against measurements, the stiffness of stress-free cells in r²SCAN+rVV10 had errors of −16 to +14% (19 values) in AlN and its alloys."], "members": [{"member": "n = 0 (Al36Sc12N48)", "r²SCAN+rVV10": 175.0, "r²SCAN": 178.0, "PBEsol": 146.0, "LDA": 148.0}, {"member": "n = 4 (Al32Sc12B4N48)", "r²SCAN+rVV10": 177.0, "r²SCAN": 180.0, "PBEsol": 150.0, "LDA": 152.0}], "agreement": {"margin": 1.5, "all methods": {"on_each_member's_sign": {"agree": 2, "disagree": 0}, "on_each_pair's_order": {"agree": 1, "disagree": 0}}, "r²SCAN against r²SCAN+rVV10": {"on_each_member's_sign": {"agree": 2, "disagree": 0}, "on_each_pair's_order": {"agree": 1, "disagree": 0}, "mean_difference": 3.0, "mean_absolute_difference_as_percent_of_the_mean_size": 1.7, "mean_absolute_difference_in_changes_between_members_as_percent_of_their_mean_size": 0.0}, "PBEsol against r²SCAN+rVV10": {"on_each_member's_sign": {"agree": 2, "disagree": 0}, "on_each_pair's_order": {"agree": 1, "disagree": 0}, "mean_difference": -28.0, "mean_absolute_difference_as_percent_of_the_mean_size": 15.9, "mean_absolute_difference_in_changes_between_members_as_percent_of_their_mean_size": 100.0}, "LDA against r²SCAN+rVV10": {"on_each_member's_sign": {"agree": 2, "disagree": 0}, "on_each_pair's_order": {"agree": 1, "disagree": 0}, "mean_difference": -26.0, "mean_absolute_difference_as_percent_of_the_mean_size": 14.8, "mean_absolute_difference_in_changes_between_members_as_percent_of_their_mean_size": 100.0}}}]}